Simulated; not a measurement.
{"formula": "K3H5P4O14", "space_group": "C2/c", "property": "surface energy and band edges", "of": {"face": "(1 0 0)", "termination": "half a plane of H, with O at 0.17 Å beneath it as cut"}, "method": {"name": "r²SCAN on a slab, with HSE06 for the band edges that are marked so", "program": "dft", "known_error": "In our tests on ten faces, ionisation energies were on average 0.4 eV off in HSE06 and 0.8 in r²SCAN, and up to 1.1 and 1.7 too low (MgO), and seven faces' affinities 0.3 and 0.4 eV off on average, and up to 0.9 and 1.2; the surface energy is untested."}, "notes": ["The band edges are the crystal's own, and leave out the face's states in the gap.", "The cut leaves half of one plane on each side, and a face that ends in a whole plane can have very different values.", "The cut breaks 8.2 K–O (2.81 to 2.86 Å) bonds per nm², besides 8.2 H···O (1.56 to 1.58 Å) hydrogen bonds, for the two new faces together.", "The slab is bare and stoichiometric. A learned potential (PET-OMat) chose its cut and starting positions, from which r²SCAN relaxed it, with its middle held. A reconstruction may have been missed.", "The remaining notes are on the crystal's structure and ground state.", "The gap in r²SCAN is typically 20 to 30% too narrow, by our tests."], "caution": "Some of these results are doubtful; see the notes after them.", "structure": {"cell": {"a": 17.195, "b": 8.937, "c": 10.949, "beta": 128.98}, "sites": [["K", "4e", 0, 0.4402, 0.25], ["K", "8f", 0.1519, 0.0545, 0.3851], ["H", "4a", 0, 0, 0], ["H", "8f", 0.1733, 0.3196, 0.0532], ["H", "8f", 0.2501, 0.0316, 0.734], ["P", "8f", 0.0323, 0.2392, 0.9844], ["P", "8f", 0.1782, 0.3088, 0.6902], ["O", "8f", 0.0095, 0.0786, 0.9212], ["O", "8f", 0.0688, 0.2534, 0.1478], ["O", "8f", 0.0674, 0.3363, 0.6367], ["O", "8f", 0.1012, 0.3144, 0.9544], ["O", "8f", 0.1738, 0.3152, 0.5502], ["O", "8f", 0.2185, 0.1666, 0.788], ["O", "8f", 0.2374, 0.4424, 0.808]], "relaxed_in": "r²SCAN", "starting_structure": "a measured one from the Crystallography Open Database", "slab": {"atoms": 156, "thickness_A": 20.0, "surface_cell": {"a": 8.94, "b": 10.95, "gamma": 90.0}}}, "values": {"surface_energy_J_per_m2": 0.24, "ionisation_energy_eV": 7.85, "electron_affinity_eV": 1.65, "ionisation_energy_hse06_eV": 8.73, "electron_affinity_hse06_eV": 1.37, "gap_at_face_eV": 5.79, "filled_surface_states_above_valence_top_eV": 0.41, "tensile_surface_stress_averaged_over_directions_N_per_m": 0.5, "outer_atoms_move_out_from_slab_middle_A": {"H": -0.67}}, "ground_state": {"method": "r²SCAN", "program": "dft", "energy_above_hull_meV_per_atom": 0, "magnetic_order": "none"}, "notes_on_the_results": {"notes": ["Relaxing moves O atoms by up to 1.6 Å, so the values are of a face that has rearranged, and may no longer end as it was cut.", "The gap is wider than any in our tests, so the band edges may be off by more than in those."]}, "run_times": {"this_property": ["The learned potential PET-OMat, first guess at the structure, which DFT may not use (52 atoms): 12 s on 4 vCPUs (Intel Xeon).", "The learned potential PET-OMat, screening and relaxations of candidate slabs, 7 runs: from 12 s (at most 128 atoms) to 11 min (at most 200 atoms, 6 faces) on 16 vCPUs, summing to 43 min.", "r²SCAN relaxation in a fixed cell, 4 runs (4 k-points, cell with vacuum): from 80 s (104 atoms, 13 steps) to 2.0 min (156 atoms, 10 steps) on 16 vCPUs (AMD EPYC), summing to 6.2 min.", "r²SCAN single point, 20 runs: from 14 s (52 atoms, 3×3×3 k-mesh) to 15 min (260 atoms, 24 k-points, cell with vacuum) on 16 vCPUs, summing to 50 min.", "r²SCAN single point with band energies, 3 runs: from 9 s (52 atoms, 16 k-points, bands at 1 k-point) to 2.3 min (156 atoms, 9 k-points, bands at 14 k-points, cell with vacuum) on 16 vCPUs (AMD EPYC), summing to 3.9 min.", "HSE06 single point with band energies (52 atoms, 16 k-points, bands at 2 k-points): 36 s on 32 vCPUs (Intel Xeon).", "HSE06 single point, 2 runs (104 atoms, 4 k-points, cell with vacuum): 4.2 to 4.3 min each on 16 vCPUs (Intel Xeon).", "Together these used 30 vCPU-hours.", "These runs were for 5 cuts of its faces together."]}}